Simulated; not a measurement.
{"formula": "Ba3IrO7", "space_group": "P4/mbm", "property": "Bader charges", "method": {"name": "r²SCAN, with Bader's analysis of the density", "program": "our DFT code", "known_error": "In our tests on over 100 crystals, our DFT code's and VASP's mean charges of an element differed by 0.01 e in the median, and by about 0.3 e at most, in perchlorates, where our DFT code's match a calculation with all the electrons."}, "notes": ["Sites are numbered by element in the order of the structure's list, and are given only where an element's atoms differ by 0.05 e or more.", "A Bader charge is not an oxidation state: in a salt it's usually smaller, and in an alloy it also counts how the atoms share the space.", "Our own script averages the atoms' charges, and gives any maximum of the density on a bond between two like atoms of a non-metal or metalloid to those atoms.", "Electrons between the atoms, as in an electride, count as an atom's unless the density has a maximum there.", "The values leave out spin–orbit coupling.", "The remaining notes are on the crystal's structure and ground state.", "Without a U, r²SCAN can turn an insulating oxide or halide with moments into a metal.", "The magnetic orders were compared without spin–orbit coupling, which is strong on Ir, and can change which is lowest.", "r²SCAN can give a metal moments that are too large, or that the real one lacks, and can choose the wrong order."], "caution": "The crystal's structure or ground state is in some doubt; see the notes after the results.", "structure": {"cell": {"a": 7.833, "c": 5.663}, "sites": [["Ba", "2a", 0, 0, 0], ["Ba", "4h", 0.1833, 0.6833, 0.5], ["Ir", "2d", 0, 0.5, 0], ["O", "2b", 0, 0, 0.5], ["O", "4g", 0.1701, 0.6701, 0], ["O", "8k", 0.3829, 0.8829, 0.2364]], "relaxed_in": "r²SCAN", "starting_structure": "a calculated one from the Alexandria database"}, "values": {"mean_charges_e": {"Ba": 1.61, "Ir": 2.52, "O": -1.05}, "charges_of_unlike_sites_e": {"O1": -1.33, "O2": -1.01, "O3": -1.0}, "mean_basin_volumes_Å3": {"Ba": 23.0, "Ir": 9.5, "O": 13.6}}, "ground_state": {"method": "r²SCAN", "program": "our DFT code", "energy_above_hull_meV_per_atom": 112, "magnetic_order": "ferromagnetic", "kind_of_order_is_decided_in_this_method": false}, "notes_on_the_results": {"notes": ["The remaining notes are on the crystal's structure and ground state.", "The magnetic order is undecided, since the lowest states are too close to rank with confidence."]}, "run_times": {"this_property": ["Our DFT code, r²SCAN single point with Bader charges (22 atoms, 384 k-points, spin-polarised): 58 s on 16 vCPUs (AMD EPYC)."]}}